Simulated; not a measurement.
{"formula": "LiTaO3", "space_group": "R3c", "property": "a U for most anions' p and metals' d shells, and the gap", "method": {"name": "ACBN0, starting from the crystal as relaxed in r²SCAN", "program": "Octopus 16.4; Quantum ESPRESSO 7.5", "run_in": "PBEsol+U by ACBN0", "as_run": ["Octopus calculated a U, less its J, for each shell below, from its own orbitals and occupations by ACBN0, self-consistently in PBEsol, without spin or spin–orbit coupling and with no atom moved."], "by_quantity": ["band gap: PBEsol with ACBN0's U's"], "in_general": "ACBN0 gives most anions' p shells and most metals' filled or filling d shells a U, from their Hartree–Fock energy, self-consistently in PBEsol without spin–orbit coupling. Its orbitals aren't orthogonalised, which can change gaps by 1 eV. A magnet starts from its ground state's order, and its orbitals' states aren't searched. On 67 crystals, four magnetic, our tests missed measured gaps by 0.5 eV on average, and by up to 2.4. Octopus calculates the U's and the bands, and Quantum ESPRESSO checks the gap with the same U's. Our own scripts read the gaps from them."}, "notes": ["Octopus calculated a U, less its J, for each shell below, from its own orbitals and occupations by ACBN0, self-consistently in PBEsol, without spin or spin–orbit coupling and with no atom moved.", "Hubbard U: Ta 5d 0.95 and O 2p 8.81 eV. No other shell gets one. A state counts towards a U by its share on that shell, so the U is smaller, often by half, where the shell's band mixes with another.", "The band edges were sought on the k-mesh, and at the ground state's own edges and nearest valleys."], "values": {"band_gap_by_ACBN0_in_eV": 5.63, "mean_U_of_the_most_electronegative_anion's_p_shell_by_ACBN0_in_eV": 8.8}, "structure": {"cell": {"a": 5.136, "c": 13.8}, "sites": [["Li", "6a", 0, 0, 0], ["Ta", "6a", 0, 0, 0.2168], ["O", "18b", 0.0471, 0.3437, 0.2856]], "relaxed_in": "r²SCAN", "starting_structure": "a measured one from the Crystallography Open Database"}, "notes_on_the_results": {"notes": ["Band gap: those U's give 5.63 eV (Quantum ESPRESSO, which checks it, gives 5.67 eV). It is indirect, and the least direct one is 5.67 eV. In plain PBEsol, on the same structure, the gap is 3.86 eV."]}, "run_times": {"this_calculation": ["Octopus, PBEsol ACBN0 self-consistent DFT+U ground state with a second run without U (10 atoms, 4×4×4 k-mesh, 30×32×30 real-space grid): 7.2 min on 16 vCPUs (AMD EPYC)."]}}